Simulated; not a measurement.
{"formula": "HgPuI3", "space_group": "P-1", "property": "electric field gradients and quadrupole couplings", "method": {"name": "r²SCAN+rVV10", "program": "dft", "known_error": "These runs use the DFT code's usual PAW data, as the ground state did."}, "notes": ["The gradients are for atoms at rest. Vzz is the tensor's principal value of largest size. A coupling is the size of eQVzz/h, for the isotope's tabulated quadrupole moment Q (Stone, IAEA, INDC(NDS)-0833, 2021). A site's number counts its element's sites in the structure's order.", "Spin–orbit coupling is left out, which can move the gradients at and beside Hg, Pu and I. In our tests it moved some heavy elements' by next to nothing, and Bi's in Bi₂Se₃ by over half.", "We haven't compared a gradient at Hg with measurement, so the known error doesn't cover it.", "The gradients are those of the magnetic state, whose order, uneven filling of the orbitals or slight distortion can give a site a gradient or an asymmetry that the structure's symmetry forbids. Where it makes a site's atoms differ, the largest is given. An NQR line leaves out the hyperfine field of that order, which would split it.", "The remaining notes are on the crystal's structure and ground state.", "The crystal's structure is within 0.1 Å of space group C2/m.", "A partly filled 5f shell has several states in r²SCAN, and a calculation can end in one that is up to 0.1 eV per atom above the lowest, with another gap and another ranking of the magnetic orders. An order of the 5f electrons can distort a crystal far more here than it really does: in our tests it strained a cubic one by 3.5%.", "r²SCAN puts the filled 5f levels of plutonium too high and the empty ones too low, so the real gap may be much wider than r²SCAN's, as it was by 1.5 to 2 eV in our tests of three dioxides.", "r²SCAN+rVV10 can choose the wrong magnetic order, or give one to a crystal that really has none."], "caution": "The crystal's structure or ground state is in some doubt; see the notes after the results.", "values": {"sites": {"Hg": {"Vzz_1e21_V_per_m2": -6.0, "asymmetry": 0.72, "Vzz_axis": "towards a neighbouring Hg", "isotope": "201Hg", "quadrupole_coupling_size_MHz": 56.1, "highest_NQR_line_MHz": 30.4}, "Pu": {"Vzz_1e21_V_per_m2": null}, "I1": {"Vzz_1e21_V_per_m2": -13.7, "asymmetry": 0.54, "isotope": "127I", "quadrupole_coupling_size_MHz": 227, "highest_NQR_line_MHz": 64.8}, "I2": {"Vzz_1e21_V_per_m2": -13.7, "asymmetry": 0.56, "isotope": "127I", "quadrupole_coupling_size_MHz": 227, "highest_NQR_line_MHz": 64.7}, "I3": {"Vzz_1e21_V_per_m2": -14.6, "asymmetry": 0.04, "isotope": "127I", "quadrupole_coupling_size_MHz": 243, "highest_NQR_line_MHz": 72.9}}}, "structure": {"cell": {"a": 7.656, "b": 7.689, "c": 9.482, "alpha": 98.02, "beta": 98.14, "gamma": 119.16}, "sites": [["Hg", "2i", 0.2068, 0.2053, 0.4988], ["Pu", "2i", 0.3316, 0.6685, 0.0003], ["I", "2i", 0.0664, 0.7145, 0.2041], ["I", "2i", 0.286, 0.933, 0.7961], ["I", "2i", 0.3795, 0.3796, 0.1761]], "relaxed_in": "r²SCAN+rVV10", "starting_structure": "a calculated one from the Alexandria database"}, "ground_state": {"method": "r²SCAN+rVV10", "program": "dft", "energy_above_hull_meV_per_atom": 109, "magnetic_order": "antiferromagnetic", "kind_of_order_is_decided_in_this_method": false}, "notes_on_the_results": {"notes": ["In 10²¹ V/m², Vzz comes out as +8.51 (asymmetry 0.36) at Pu. That isn't given as a value, since the f shell may be partly filled, and this calculation can't be relied on for which of its orbitals are filled.", "The remaining notes are on the crystal's structure and ground state.", "The crystal's relaxation began in space group R-3 with 10 atoms in the primitive cell, and didn't keep that symmetry.", "The ground state's moments on plutonium are the spins alone, without the orbital moments that spin–orbit coupling brings. The real moments on plutonium, and their order, may be quite different, or they may vanish.", "The magnetic order is undecided, since the lowest states are too close to rank with confidence.", "The ground state's band edges weren't searched for again with spin–orbit coupling, so its gap with that may be too wide."]}, "run_times": {"this_property": ["r²SCAN+rVV10 single point with electric field gradients (20 atoms, 60 k-points, spin-polarised): 5.8 min on 16 vCPUs (Intel Xeon)."]}}